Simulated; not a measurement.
{"material": "amorphous SiO₂/largely crystalline HfO₂ with an oxide layer of 75% Rb and 25% Mg", "family": "dipole layers between amorphous silica and largely crystalline hafnia", "design": {"dopant": "Rb", "codopant": "Mg", "share": 25}, "added_cations_1e14_per_cm2": {"Mg": 1.81, "Rb": 5.44}, "method": "Learned potentials made this structure. NEP89 quenched the two films, and PET-MAD relaxed them, and then, with every mass set to 25 u, melted the middle of the stack at 5000 K, held it at 3200 K for 4.5 ps, cooled it to 1400 K in 9 ps and then to 100 K, and relaxed it. r²SCAN at 500 eV (PAW, Γ point, dipole correction) then relaxed it for up to 12 steps, towards 0.12 eV/Å. Atoms tagged 0 stayed where the potentials put them, and those tagged 2 moved as one body. The undoped stacks' and crystalline oxides' values were calculated beforehand in the DFT code, with the same PAW files. A threshold shift is the vacuum step of a blank, which is the same stack with a layer of HfO₂, less this stack's.", "check_against_measurements": "This method missed its check: for six elements, differences between mean shifts were 0.32 V off, where 0.25 was allowed and predicting no change gives 0.44. That supports a large change's direction, and not its size. The other quantities are unchecked. No measured shift was compared for Rb.", "limits": "There is no silicon channel, gate metal or fixed charge, and the layer was put at the interface by hand. The potentials have no explicit long-range electrostatics. PET-MAD's energies favour large dipoles more than r²SCAN's do, so it probably exaggerates differences between layers. The slab's free faces can set its gap. The melt's height is fixed by an assumed volume for each oxide, which the added thickness mostly repeats.", "note": "This is one small glass. Its step scatters from glass to glass by 0.6 to 1.2 V, depending on the layer, so only the mean of many is a prediction. A state's shares are as the DFT code divides it among the atoms, and another division would give other shares.", "zero_of_the_shifts": "The blank only adds HfO₂ to HfO₂, which should shift nothing, yet its vacuum step lies 0.26 ± 0.05 V from that of the stack with no layer, for an unknown cause. So the zero of these shifts is unsure by about that much, and those from the blank were mostly more negative than the measured ones.", "threshold_shift_of_all_cells_V": {"mean": -1.719, "standard_error": 0.12, "cells": 122, "mean_from_the_stack_with_no_layer": -1.463}, "r2SCAN": {"vacuum_step_hafnia_less_silica_eV": 0.62, "slab_gap_eV": 3.5, "highest_filled_state_shares": {"Si": 0.0, "O": 0.92, "Hf": 0.05, "Rb": 0.03, "Mg": 0.0}, "lowest_empty_state_shares": {"Si": 0.29, "O": 0.69, "Hf": 0.0, "Rb": 0.02, "Mg": 0.0}, "threshold_shift_V": -1.582, "largest_force_left_eV_per_angstrom": 0.097, "dopants": {"Mg": {"effective_coordination_number": 4.3, "oxygen_bond_angstrom": 1.986, "share_of_its_oxygens_on_Si": 0.44, "share_of_its_oxygens_on_Hf": 0.67}, "Rb": {"effective_coordination_number": 5.24, "oxygen_bond_angstrom": 2.921, "share_of_its_oxygens_on_Si": 0.62, "share_of_its_oxygens_on_Hf": 0.5}}, "Si_O_Si_bridges": 43, "oxygens_on_one_Si": 9, "O_O_bonds": 0}, "structure_from_the_learned_potentials": {"cell_angstrom": [10.5, 10.5, 29.0], "elements": "Si O Si O O Si Si O Si O O O O Si O Si O O O O Si O Si O O Si Si Si O O O O Si O O Si O O O Si O O O Si O Si O O O O O O O Si Si O O O O O O O Si Si Si O Si O O Si O O Hf Hf Hf Hf Hf O O O Hf Hf O Hf Hf O O O O O O Hf O O O O O O Hf Hf O Hf O O O O O O Hf O O O Hf O Hf O Hf Hf O O O O O Hf O Hf O O O O O Hf Hf O Hf Hf O O O O O O O O Rb Rb Rb Rb O Mg Mg Rb O O O Rb O", "tags": "1111001010010000000001011110000101010010101000101011001100011111111100112221222221112211211212121111121211121212221211212212121212211221211121221111111111111", "positions_angstrom": [[7.027, 4.777, 8.972], [5.599, 2.007, 11.904], [3.977, 9.13, 10.411], [9.663, 10.27, 12.209], [0.617, 8.298, 5.705], [5.634, 7.336, 8.385], [5.544, 3.531, 12.567], [6.863, 6.361, 8.835], [0.215, 8.938, 12.078], [8.092, 10.269, 7.781], [0.619, 5.64, 5.84], [4.844, 7.988, 9.62], [3.835, 1.949, 5.214], [0.667, 4.243, 6.671], [4.625, 6.351, 7.559], [8.202, 0.136, 6.187], [4.425, 3.103, 7.456], [7.179, 9.641, 5.375], [0.771, 4.534, 8.269], [8.822, 2.155, 8.415], [4.677, 1.736, 8.294], [5.572, 4.289, 9.427], [8.435, 2.931, 7.048], [3.869, 8.7, 11.917], [7.115, 3.957, 12.332], [5.666, 5.698, 16.798], [4.307, 1.318, 11.217], [1.352, 7.004, 6.301], [7.817, 1.752, 6.064], [5.42, 7.312, 5.213], [9.778, 3.491, 6.348], [0.42, 8.827, 10.437], [3.579, 0.453, 5.858], [9.282, 2.428, 11.608], [2.006, 3.444, 6.238], [4.104, 4.155, 10.024], [9.753, 10.49, 5.706], [1.272, 7.04, 7.934], [4.337, 4.253, 11.609], [5.799, 8.831, 5.779], [4.861, 0.045, 10.369], [2.869, 7.014, 5.752], [3.125, 1.095, 12.212], [7.788, 0.97, 8.83], [6.238, 1.427, 8.618], [0.658, 9.84, 6.202], [8.178, 4.341, 9.997], [2.009, 0.063, 5.648], [0.671, 6.069, 10.432], [0.725, 9.852, 7.812], [8.139, 0.515, 10.319], [10.024, 7.488, 12.379], [3.978, 0.544, 7.436], [3.627, 3.347, 6.06], [0.238, 6.015, 12.054], [2.655, 9.652, 9.575], [5.976, 8.555, 7.372], [4.214, 4.76, 5.461], [7.401, 4.099, 7.571], [1.383, 5.541, 12.994], [1.354, 9.249, 13.117], [3.948, 2.355, 9.783], [8.514, 3.894, 11.509], [1.43, 5.775, 9.069], [9.566, 0.913, 11.044], [5.042, 3.75, 14.012], [1.056, 9.905, 9.418], [9.475, 4.958, 12.192], [4.566, 9.791, 5.297], [4.319, 6.324, 5.957], [0.365, 0.804, 10.036], [2.942, 5.108, 9.459], [6.806, 4.411, 22.255], [9.393, 2.658, 23.354], [4.142, 9.66, 23.346], [2.714, 4.33, 18.444], [9.395, 9.657, 23.351], [8.246, 0.911, 23.779], [5.396, 6.158, 21.77], [2.675, 6.16, 21.966], [1.559, 4.411, 22.258], [5.243, 9.47, 19.598], [2.29, 0.984, 16.061], [10.456, 2.706, 19.592], [9.392, 6.156, 23.353], [5.437, 4.413, 23.73], [1.286, 2.847, 18.038], [1.359, 4.394, 20.122], [0.186, 7.913, 23.72], [6.629, 8.027, 20.148], [9.349, 4.442, 19.855], [1.559, 7.911, 22.25], [1.116, 9.642, 18.098], [8.245, 4.411, 23.782], [6.255, 9.201, 17.828], [0.186, 4.406, 23.727], [1.571, 6.137, 18.241], [4.06, 7.756, 19.49], [2.42, 8.039, 18.396], [2.306, 0.96, 17.928], [6.316, 6.254, 18.248], [6.808, 7.906, 22.251], [4.608, 9.731, 14.669], [2.672, 2.663, 21.97], [6.575, 2.641, 18.175], [6.144, 0.82, 19.988], [1.27, 7.945, 20.136], [0.148, 2.653, 21.772], [5.294, 2.788, 19.68], [7.927, 6.156, 21.96], [9.263, 1.002, 19.689], [5.393, 2.669, 21.77], [6.809, 0.91, 22.252], [2.672, 9.661, 21.958], [10.316, 9.732, 19.662], [5.435, 0.912, 23.718], [7.937, 1.072, 17.968], [4.73, 8.817, 16.343], [8.246, 7.903, 23.779], [6.882, 4.677, 16.467], [7.921, 2.662, 21.965], [2.996, 7.914, 23.777], [8.838, 9.574, 18.117], [4.143, 2.662, 23.356], [9.074, 2.83, 17.917], [1.556, 0.91, 22.252], [3.002, 7.954, 16.498], [2.996, 0.909, 23.777], [4.195, 5.029, 17.097], [0.144, 9.662, 21.766], [5.436, 7.911, 23.723], [7.847, 7.851, 18.537], [7.818, 4.415, 18.385], [2.995, 4.414, 23.787], [4.144, 6.161, 23.356], [10.484, 6.143, 19.637], [5.395, 9.656, 21.763], [7.958, 0.932, 16.103], [8.985, 6.198, 18.057], [6.656, 4.352, 20.098], [0.151, 6.156, 21.773], [4.084, 4.494, 19.822], [0.186, 0.906, 23.726], [7.918, 9.658, 21.969], [2.192, 3.104, 14.016], [3.734, 6.481, 13.69], [10.427, 9.801, 15.543], [8.675, 3.353, 14.959], [5.585, 7.046, 15.871], [5.182, 6.141, 19.862], [3.142, 9.901, 13.315], [6.782, 9.718, 12.866], [9.307, 7.878, 19.944], [3.792, 9.962, 18.185], [1.298, 0.936, 20.045], [5.14, 1.978, 15.893], [3.756, 2.345, 18.457]]}, "structure_after_r2SCAN": {"cell_angstrom": [10.5, 10.5, 29.0], "elements": "Si O Si O O Si Si O Si O O O O Si O Si O O O O Si O Si O O Si Si Si O O O O Si O O Si O O O Si O O O Si O Si O O O O O O O Si Si O O O O O O O Si Si Si O Si O O Si O O Hf Hf Hf Hf Hf O O O Hf Hf O Hf Hf O O O O O O Hf O O O O O O Hf Hf O Hf O O O O O O Hf O O O Hf O Hf O Hf Hf O O O O O Hf O Hf O O O O O Hf Hf O Hf Hf O O O O O O O O Rb Rb Rb Rb O Mg Mg Rb O O O Rb O", "tags": "1111001010010000000001011110000101010010101000101011001100011111111100112221222221112211211212121111121211121212221211212212121212211221211121221111111111111", "positions_angstrom": [[7.008, 4.771, 8.972], [5.546, 1.997, 11.904], [3.965, 9.129, 10.411], [9.643, 10.247, 12.201], [0.617, 8.298, 5.705], [5.634, 7.336, 8.385], [5.493, 3.518, 12.577], [6.863, 6.361, 8.835], [0.169, 8.903, 12.037], [8.092, 10.269, 7.781], [0.619, 5.64, 5.84], [4.832, 7.991, 9.609], [3.835, 1.949, 5.214], [0.667, 4.243, 6.671], [4.625, 6.351, 7.559], [8.202, 0.136, 6.187], [4.425, 3.103, 7.456], [7.179, 9.641, 5.375], [0.771, 4.534, 8.269], [8.822, 2.155, 8.415], [4.677, 1.736, 8.294], [5.543, 4.296, 9.394], [8.435, 2.931, 7.048], [3.874, 8.724, 11.919], [7.072, 3.925, 12.353], [5.553, 5.593, 16.676], [4.266, 1.308, 11.206], [1.352, 7.004, 6.301], [7.817, 1.752, 6.064], [5.42, 7.312, 5.213], [9.778, 3.491, 6.348], [0.344, 8.805, 10.392], [3.579, 0.453, 5.858], [9.245, 2.407, 11.62], [2.006, 3.444, 6.238], [4.088, 4.156, 10.015], [9.753, 10.49, 5.706], [1.272, 7.04, 7.934], [4.332, 4.262, 11.589], [5.799, 8.831, 5.779], [4.813, 0.061, 10.318], [2.869, 7.014, 5.752], [3.064, 1.089, 12.173], [7.788, 0.97, 8.83], [6.238, 1.427, 8.618], [0.658, 9.84, 6.202], [8.124, 4.297, 10.009], [2.009, 0.063, 5.648], [0.638, 6.064, 10.418], [0.725, 9.852, 7.812], [8.127, 0.503, 10.312], [9.969, 7.465, 12.35], [3.978, 0.544, 7.436], [3.627, 3.347, 6.06], [0.188, 5.995, 12.037], [2.619, 9.608, 9.58], [5.976, 8.555, 7.372], [4.214, 4.76, 5.461], [7.401, 4.099, 7.571], [1.333, 5.508, 12.964], [1.337, 9.192, 13.04], [3.931, 2.361, 9.767], [8.464, 3.868, 11.527], [1.418, 5.777, 9.071], [9.544, 0.898, 11.052], [4.953, 3.738, 14.004], [1.03, 9.894, 9.421], [9.422, 4.954, 12.164], [4.566, 9.791, 5.297], [4.319, 6.324, 5.957], [0.345, 0.793, 10.041], [2.927, 5.11, 9.45], [6.648, 4.299, 22.128], [9.236, 2.546, 23.227], [3.985, 9.548, 23.22], [2.574, 4.208, 18.328], [9.238, 9.546, 23.224], [8.089, 0.8, 23.652], [5.239, 6.047, 21.644], [2.518, 6.048, 21.839], [1.402, 4.299, 22.131], [5.111, 9.364, 19.489], [2.133, 0.86, 15.908], [10.315, 2.59, 19.465], [9.235, 6.045, 23.226], [5.28, 4.302, 23.603], [1.145, 2.733, 17.89], [1.213, 4.274, 19.982], [0.029, 7.801, 23.593], [6.481, 7.923, 20.02], [9.201, 4.326, 19.731], [1.402, 7.8, 22.123], [0.995, 9.531, 17.968], [8.088, 4.299, 23.655], [6.145, 9.11, 17.723], [0.028, 4.294, 23.601], [1.44, 6.022, 18.107], [3.925, 7.644, 19.325], [2.275, 7.911, 18.26], [2.162, 0.849, 17.786], [6.186, 6.132, 18.134], [6.651, 7.794, 22.125], [4.555, 9.707, 14.644], [2.515, 2.551, 21.843], [6.435, 2.532, 18.05], [6.028, 0.707, 19.849], [1.122, 7.838, 19.992], [-0.01, 2.541, 21.645], [5.154, 2.676, 19.56], [7.77, 6.045, 21.833], [9.124, 0.88, 19.572], [5.236, 2.557, 21.643], [6.652, 0.799, 22.125], [2.515, 9.55, 21.831], [10.184, 9.608, 19.538], [5.278, 0.8, 23.592], [7.791, 0.943, 17.872], [4.607, 8.734, 16.285], [8.089, 7.792, 23.652], [6.778, 4.581, 16.337], [7.764, 2.551, 21.838], [2.838, 7.803, 23.65], [8.721, 9.45, 17.996], [3.986, 2.55, 23.229], [8.934, 2.702, 17.803], [1.399, 0.799, 22.125], [2.867, 7.876, 16.355], [2.838, 0.797, 23.65], [4.074, 4.925, 16.96], [-0.013, 9.55, 21.639], [5.279, 7.799, 23.596], [7.72, 7.738, 18.429], [7.679, 4.296, 18.282], [2.838, 4.302, 23.66], [3.987, 6.05, 23.229], [10.341, 6.027, 19.512], [5.238, 9.545, 21.636], [7.805, 0.791, 15.995], [8.854, 6.084, 17.94], [6.503, 4.24, 19.97], [-0.006, 6.044, 21.646], [3.938, 4.383, 19.693], [0.029, 0.794, 23.599], [7.761, 9.546, 21.843], [2.128, 3.101, 14.093], [3.641, 6.474, 13.692], [10.33, 9.617, 15.463], [8.693, 3.239, 14.99], [5.485, 6.964, 15.779], [5.035, 6.028, 19.74], [3.087, 9.91, 13.33], [6.822, 9.749, 13.121], [9.156, 7.758, 19.834], [3.68, 9.874, 18.05], [1.164, 0.829, 19.898], [5.036, 1.892, 15.811], [3.613, 2.226, 18.335]]}, "run_times": ["melt and quench of 2 cells with the learned potential PET-MAD, 64 runs (157 atoms): 2,213 to 6,063 s each on 4 vCPUs (AMD EPYC, Intel Xeon).", "r²SCAN relaxation, 122 runs (157 atoms): 121 to 1,077 s each on 16 vCPUs (AMD EPYC, Intel Xeon).", "HSE06 single point, 4 runs (157 atoms): 434 to 821 s each on 16 vCPUs (AMD EPYC, Intel Xeon)."]}